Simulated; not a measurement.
{"formula": "Ba3Sc2O5S", "space_group": "P4/mmm", "property": "relaxed structure and formation energy", "method": {"name": "r²SCAN", "program": "dft", "known_error": "On oxides and halides in our tests, it missed measured formation enthalpies by 0.07 eV per atom and volumes by 1% on average. Its competing phases and elements may have used any of our builds. Put on one zero, their energies agreed within 0.13 meV per atom in nine of ten, but about one magnetic run in fifty ended in another state."}, "notes": ["A learned potential took the relaxation's first steps, and DFT finished it. No distortion of lower symmetry was looked for, except any that an order of spins or orbitals brings, so the crystal may be unstable against one.", "The hull is built from a list of measured and predicted phases of these elements, in the same method. Most of those were relaxed by a learned potential and then loosely by DFT, which in a few left the potential's cell as it was.", "In our tests the cohesive energies of 22 transition metals missed by 0.4 eV per atom on average, and a compound carries its elements' errors in proportion.", "A label such as Ba1 counts that element's sites, in the structure's order.", "Our list of phases has no other structure of this formula, so none was compared.", "The gap in r²SCAN is typically 20 to 30% too narrow, by our tests."], "structure": {"cell": {"a": 4.145, "c": 11.433}, "sites": [["Ba", "1a", 0, 0, 0], ["Ba", "2g", 0, 0, 0.3479], ["Sc", "2h", 0.5, 0.5, 0.1733], ["O", "1c", 0.5, 0.5, 0], ["O", "4i", 0, 0.5, 0.1979], ["S", "1d", 0.5, 0.5, 0.5]], "relaxed_in": "r²SCAN", "before_relaxation": {"source": "a calculated one, made by putting other elements into a structure from the Materials Project or the Crystallography Open Database and relaxing it with the learned potential PET-OMat", "space_group": "P4/mmm", "cell": {"a": 4.172, "c": 11.642}, "sites": [["Ba", "1a", 0, 0, 0], ["Ba", "2g", 0, 0, 0.3483], ["Sc", "2h", 0.5, 0.5, 0.1721], ["O", "1c", 0.5, 0.5, 0], ["O", "4i", 0, 0.5, 0.198], ["S", "1d", 0.5, 0.5, 0.5]]}}, "values": {"formation_energy_eV_per_atom": -3.261, "energy_above_hull_meV_per_atom": 0, "cohesive_energy_eV_per_atom": 6.11, "band_gap_eV": 3.18, "gap_is_direct": false, "least_direct_gap_eV": 3.33, "density_g_per_cm3": 5.19, "volume_Å3_per_atom": 17.86, "magnetic_order": "none", "dimensions_of_bonding": 3, "is_polar": false, "nearest_neighbours_Å": {"Sc–O": 1.98, "Ba–O": 2.69, "Ba–S": 3.41}, "neighbours": {"Ba1": "12 O (4 at 2.93 and 8 at 3.07 Å) [BaO₁₂ cuboctahedron]", "Ba2": "4 O at 2.69 Å and 4 S at 3.41 Å", "Sc": "5 O (1 at 1.98 and 4 at 2.09 Å) [ScO₅ square pyramid]", "O1": "2 Sc at 1.98 Å (180° apart) and 4 Ba at 2.93 Å", "O2": "2 Sc at 2.09 Å (165° apart) and 4 Ba (2 at 2.69 and 2 at 3.07 Å)", "S": "8 Ba at 3.41 Å"}, "shortest_distances_of_other_pairs_Å": {"Ba–Ba": 3.48, "Ba–Sc": 3.54, "Sc–Sc": 3.96}, "lowest_mixture_of_other_formulas": [{"formula": "Ba3Sc4O9", "space_group": "R-3", "share_of_atoms": 0.485, "formation_energy_eV_per_atom": -3.522, "structure_is_by_analogy": true}, {"formula": "Ba3Sc2O6", "space_group": "I4/mmm", "share_of_atoms": 0.333, "formation_energy_eV_per_atom": -3.325, "structure_is_from": "OQMD"}, {"formula": "BaS", "space_group": "Fm-3m", "share_of_atoms": 0.182, "formation_energy_eV_per_atom": -2.428, "structure_is_from": "the Materials Project"}], "energy_above_that_mixture_meV_per_atom": -3}, "notes_on_the_results": {"notes": ["Through its 12 O, Ba1 shares faces with 6 Ba and 8 Sc, and corners with 12 Ba. Through its 4 O and 4 S, Ba2 shares faces with 6 Ba, edges with 4 Ba and 4 Sc, and corners with 12 Ba. Through its 5 O, Sc shares faces with 4 Ba, edges with 4 Ba, and corners with 5 Sc (Sc–O–Sc 165 to 180°).", "The formation energy is relative to bcc Ba, hcp Sc (ferromagnetic in r²SCAN, unlike the real metal; the moments lower that metal by about 40 meV per Sc atom), O₂ molecules and orthorhombic S₈.", "No moments survive from a start with parallel spins.", "The band gap is indirect, from Γ to M. The least direct gap lies at Γ."]}, "run_times": {"relaxation_and_ground_state": ["r²SCAN single point, 2 runs (11 atoms): 9 s (196 k-points) and 10 s (50 k-points, spin-polarised) on 4 vCPUs (AMD EPYC).", "r²SCAN relaxation (11 atoms, 50 k-points, 5 steps): 8 s on 4 vCPUs (AMD EPYC).", "r²SCAN single point with band energies, 2 runs (11 atoms, 50 k-points): 7 s (bands at 41 k-points) and 7 s (bands at 9 k-points) on 4 vCPUs (AMD EPYC).", "Together these used 2.7 vCPU-minutes."]}}